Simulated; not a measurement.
{"series": "The coherent twin boundary on (1 1 1) in zinc-blende ZnS, by biaxial strain", "what_changes": "the biaxial strain", "about": "These values are gathered from the members' own records, and the series may have further members that aren't given here. A pair of members is compared in the methods that have both. The methods disagree on it if two put it in opposite orders, each by more than any stated margin, and it's otherwise too close to tell if one is within that margin. Signs are counted likewise. A percentage is null where the mean size is within the margin. Agreement between methods doesn't show that they're right.", "quantities": [{"quantity": "the fault's energy, in mJ/m²", "methods_and_checks": [{"for": ["−2% of biaxial strain", "+2% of biaxial strain"], "about": "r²SCAN relaxed a member in the DFT code, with plane waves and PAW, and any other functional is a single point on that structure, scaled to its own volume but for HSE06 and TASK. The strain lies in the fault's plane, and the crystal is free along the normal. Against measured intrinsic, I2 and single Shockley faults in 20 semiconductors, the median error was 10% (6 mJ/m²) in r²SCAN, 11% in HSE06, 18% in PBEsol and 29% in LDA. r²SCAN missed by a factor of 1.7 to 4.6 in ZnO, where it was low, and in GaN, InN, BeO, ZnS and ZnSe, where it was high. Other stackings' energies weren't checked. The effect of strain or of carriers hasn't been checked against measurements."}, {"for": ["none"], "about": "r²SCAN relaxed a member in the DFT code, with plane waves and PAW, and any other functional is a single point on that structure, scaled to its own volume but for HSE06 and TASK. Against measured intrinsic, I2 and single Shockley faults in 20 semiconductors, the median error was 10% (6 mJ/m²) in r²SCAN, 11% in HSE06, 18% in PBEsol and 29% in LDA. r²SCAN missed by a factor of 1.7 to 4.6 in ZnO, where it was low, and in GaN, InN, BeO, ZnS and ZnSe, where it was high. Other stackings' energies weren't checked."}], "members": [{"member": "−2% of biaxial strain", "r2SCAN": 3.1, "HSE06": 0.7, "PBEsol": 2.7, "LDA": 3.1}, {"member": "none", "r2SCAN": 5.9, "HSE06": 2.5, "PBEsol": 6.0, "LDA": 7.6}, {"member": "+2% of biaxial strain", "r2SCAN": 7.8, "HSE06": 3.5, "PBEsol": 8.3, "LDA": 11.0}], "agreement": {"margin": 2.0, "all methods": {"on_each_member's_sign": {"agree": 2, "disagree": 0, "too_close_to_tell": 1}, "on_each_pair's_order": {"agree": 1, "disagree": 0, "too_close_to_tell": 2}}, "HSE06 against r2SCAN": {"on_each_member's_sign": {"agree": 2, "disagree": 0, "too_close_to_tell": 1}, "on_each_pair's_order": {"agree": 1, "disagree": 0, "too_close_to_tell": 2}, "mean_difference": -3.37, "mean_absolute_difference_as_percent_of_the_mean_size": 60.1, "mean_absolute_difference_in_changes_between_members_as_percent_of_their_mean_size": 40.4}, "PBEsol against r2SCAN": {"on_each_member's_sign": {"agree": 3, "disagree": 0}, "on_each_pair's_order": {"agree": 2, "disagree": 0, "too_close_to_tell": 1}, "mean_difference": 0.0667, "mean_absolute_difference_as_percent_of_the_mean_size": 6.0, "mean_absolute_difference_in_changes_between_members_as_percent_of_their_mean_size": 19.1}, "LDA against r2SCAN": {"on_each_member's_sign": {"agree": 3, "disagree": 0}, "on_each_pair's_order": {"agree": 2, "disagree": 0, "too_close_to_tell": 1}, "mean_difference": 1.63, "mean_absolute_difference_as_percent_of_the_mean_size": 29.2, "mean_absolute_difference_in_changes_between_members_as_percent_of_their_mean_size": 68.1}}}, {"quantity": "the narrowing of the gap in the repeated cell, in eV", "methods_and_checks": [{"for": ["−2% of biaxial strain", "+2% of biaxial strain"], "about": "Repeating the fault confines an edge that it doesn't bind, which lessens a narrowing or makes it negative. A lone fault has no such part. r²SCAN relaxed a member in the DFT code, with plane waves and PAW, and any other functional is a single point on that structure, scaled to its own volume but for HSE06 and TASK. Against 12 measured falls of an exciton's energy at stacking faults, HSE06's narrowing had a median error of 23% (0.03 eV). It was within 15% for six of seven faults in 4H-SiC and 78% too large for the (4,1) fault, and 31 to 52% too small in GaN, ZnO and GaAs. Other boundaries' levels weren't checked. Cells half as long again moved five narrowings by 0.02 eV (14%) on average, and more than doubled 3C-SiC's, which is polar. The effect of strain or of carriers hasn't been checked against measurements."}, {"for": ["none"], "about": "Repeating the fault confines an edge that it doesn't bind, which lessens a narrowing or makes it negative. A lone fault has no such part. r²SCAN relaxed a member in the DFT code, with plane waves and PAW, and any other functional is a single point on that structure, scaled to its own volume but for HSE06 and TASK. Against 12 measured falls of an exciton's energy at stacking faults, HSE06's narrowing had a median error of 23% (0.03 eV). It was within 15% for six of seven faults in 4H-SiC and 78% too large for the (4,1) fault, and 31 to 52% too small in GaN, ZnO and GaAs. Other boundaries' levels weren't checked. Cells half as long again moved five narrowings by 0.02 eV (14%) on average, and more than doubled 3C-SiC's, which is polar."}], "members": [{"member": "−2% of biaxial strain", "HSE06": -0.002, "r2SCAN": -0.003, "TASK": -0.005}, {"member": "none", "HSE06": -0.005, "r2SCAN": -0.005, "TASK": -0.008}, {"member": "+2% of biaxial strain", "HSE06": -0.015, "r2SCAN": -0.015, "TASK": -0.018}], "agreement": {"margin": 0.01, "all methods": {"on_each_member's_sign": {"agree": 1, "disagree": 0, "too_close_to_tell": 2}, "on_each_pair's_order": {"agree": 1, "disagree": 0, "too_close_to_tell": 2}}, "r2SCAN against HSE06": {"on_each_member's_sign": {"agree": 1, "disagree": 0, "too_close_to_tell": 2}, "on_each_pair's_order": {"agree": 1, "disagree": 0, "too_close_to_tell": 2}, "mean_difference": -0.000333, "mean_absolute_difference_as_percent_of_the_mean_size": null, "mean_absolute_difference_in_changes_between_members_as_percent_of_their_mean_size": null}, "TASK against HSE06": {"on_each_member's_sign": {"agree": 1, "disagree": 0, "too_close_to_tell": 2}, "on_each_pair's_order": {"agree": 1, "disagree": 0, "too_close_to_tell": 2}, "mean_difference": -0.003, "mean_absolute_difference_as_percent_of_the_mean_size": null, "mean_absolute_difference_in_changes_between_members_as_percent_of_their_mean_size": null}}}]}